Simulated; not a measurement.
{"material": "Sb(0001) on SrSnO₃(001) (orthorhombic perovskite structure)", "family": "metal films on oxides and halides", "design": {"metal": "Sb(0001)", "substrate": "SrSnO3(001)"}, "interface": "Sb(0001) on SrSnO₃(001) (orthorhombic perovskite structure)", "metal_structure": "α-arsenic", "model": "A clean film on a clean face, at 0 K. It is strained to a common cell with at least six of its atoms to a layer, and never to a smaller one or a multiple of that, even where the two lattices match, so it usually meets the face at many different sites. The work of adhesion is the work to part them, or twice the metal's surface energy if that is less. The contact angle follows from it by the Young–Dupré equation.", "method": "r²SCAN+rVV10 with PAW at 450 eV, in the DFT code. The learned potential PET-MAD searched for the face's reconstruction and the film's placing, and DFT relaxed the lowest that it found, with the ceramic's lower half held and the film's outer layers rigid. There is no dipole correction. Each material's crystal and surface energy, and an insulator's band edges, were calculated once beforehand, and aren't among this design's timed runs.", "check_against_measurements": {"summary": "The work of adhesion was compared with published wetting, mostly read at second hand (Harding 1970, Ogino 1973, Li 1992, Gladkikh 2015, and others). Nearly all is of liquid drops, whose works were divided by 0.78, the median ratio of the liquids' measured tensions to the calculated surface energies. On 46 pairs, changes were 0.73 J/m² off, against 0.84 for predicting none, but changes of substrate alone were no better than predicting none, and Fe, Co and Ni on silica came out about 1 J/m² too low. So the least change is supported only for a change of metal. A single contact angle, fitted to all pairs, does better, at 0.60. Pairs that reacted in the laboratory were left out, though some are allowed here, such as Ti on MgO. The angle was not scored, and the height and the barrier are unchecked. Three pairs that were found later, on Y₂O₃ and BaTiO₃, were missed by 0.4 to 0.6 J/m², and leave those figures nearly as they are. Only 16 of the listed crystals were compared, so the rest are unchecked, as are films of Sb, Bi and compounds.", "properties": {"work of adhesion": {"bar": "missed, with an error in a change of 0.73 J/m² where at most 0.45 was allowed, and 73% of signs right where 80% were needed", "least_change_taken_as_resolved": "0.8 J/m²"}}, "failed": {"a work of adhesion's change between two substrates": "an error in a change of 0.68 J/m², against a bar of 0.45 and 0.60 for predicting no change"}}, "known_limit": "The work to part is the strained film's, while the metal's surface energy is the unstrained one. The contact angle, the cap on the work of adhesion and any interface energy therefore mix the two, and may be biased where the strain changes the film's area by over 5%, as it does in this cell. The size of that bias wasn't calculated.", "warnings": ["To fit the cell, the film is strained by over 7% in one direction, far more than a thick film would hold. The work to part is that strained film's, while the metal's surface energy, which sets the contact angle and caps the work of adhesion, is the unstrained one.", "A barrier below about 1 eV may be no barrier at all, since r²SCAN's Fermi level stops near its own conduction edge, which lies up to 0.8 eV below HSE06's."], "work_of_adhesion_J_per_m2": 0.56, "work_to_part_J_per_m2": 0.56, "work_to_part_before_sides_relax_J_per_m2": 0.95, "work_to_part_by_PET_MAD_J_per_m2": 0.47, "given_back_as_sides_relax_J_per_m2": {"film": 0.09, "ceramic": 0.3}, "contact_angle_degrees": 28, "metal_surface_energy_J_per_m2": 0.3, "ceramic_surface_energy_mean_of_both_faces_J_per_m2": 1.62, "first_layer_above_highest_ceramic_atom_angstrom": 1.78, "first_layer_to_nearest_ceramic_atom": {"Sb–O": {"least_angstrom": 2.04, "mean_angstrom": 2.53, "film_atoms": 8, "film_atoms_near_the_least": 4, "near_means_within_angstrom": 0.35}, "Sb–Sr": {"least_angstrom": 3.52, "mean_angstrom": 3.94, "film_atoms": 8, "film_atoms_near_the_least": 3, "near_means_within_angstrom": 0.35}, "Sb–Sn": {"least_angstrom": 2.97, "mean_angstrom": 3.36, "film_atoms": 8, "film_atoms_near_the_least": 4, "near_means_within_angstrom": 0.35}}, "in_the_top_angstrom_of_a_cell_of_the_bare_face": "3 O and 2 Sr", "area_angstrom2": 138.3, "film_principal_strains": [0.0761, -0.0099], "angle_as_laid_between_film_shortest_in_plane_bond_and_face_shortest_repeat_degrees": 0.0, "k_mesh": [3, 2, 1], "electron_barrier_with_HSE06_edges_eV": 0.3, "ceramic_HSE06_gap_on_its_mesh_eV": 3.64, "barrier_range_over_the_middle_atoms_eV": 0.34, "barrier_definition": "The bulk's HSE06 conduction edge, lined up on the electrostatic potential at the slab's middle atoms, less the slab's r²SCAN+rVV10 Fermi level. The range is the span of those atoms' line-ups. That span is between single sites of a thin, relaxed slab, and isn't the mean's error. In 173 test designs the innermost atoms alone moved the mean by at most about 0.25 eV.", "bulk_HSE06_and_r2SCAN_edges_seconds_on_16_CPUs": 79, "crystals": ["SrSnO₃ is indexed in Pnma, with a = 5.713 Å, b = 8.066 Å, c = 5.703 Å, as DFT relaxed it. It started from the Crystallography Open Database's entry 9014162, which PET-MAD relaxed first.", "Sb is indexed in R-3m, with a = 4.328 Å, c = 11.344 Å, as DFT relaxed it. It started from the Crystallography Open Database's entry 9009655, which PET-MAD relaxed first."], "structure_relaxed_by_PET_MAD": {"cell_angstrom": [[0.0, 8.066, 0.0], [-17.14, 0.0, 0.0], [0.0, 0.0, 32.632]], "elements": ["O", "O", "O", "O", "O", "O", "O", "O", "O", "Sr", "Sr", "Sr", "Sn", "Sn", "Sn", "Sn", "Sn", "Sn", "Sr", "Sr", "Sr", "O", "O", "O", "O", "O", "O", "O", "O", "O", "O", "O", "O", "O", "O", "O", "O", "O", "O", "Sr", "Sr", "Sr", "Sn", "Sn", "Sn", "Sn", "Sn", "Sn", "Sr", "Sr", "Sr", "O", "O", "O", "O", "O", "O", "O", "O", "O", "O", "O", "O", "O", "O", "O", "O", "O", "O", "Sr", "Sr", "Sr", "Sn", "Sn", "Sn", "Sn", "Sn", "Sn", "Sr", "Sr", "Sr", "O", "O", "O", "O", "O", "O", "O", "O", "O", "O", "O", "O", "O", "O", "O", "O", "O", "O", "Sr", "Sr", "Sr", "Sn", "Sn", "Sn", "Sn", "Sn", "Sn", "Sr", "Sr", "Sr", "O", "O", "O", "O", "O", "O", "O", "O", "O", "Sb", "Sb", "Sb", "Sb", "Sb", "Sb", "Sb", "Sb", "Sb", "Sb", "Sb", "Sb", "Sb", "Sb", "Sb", "Sb", "Sb", "Sb", "Sb", "Sb", "Sb", "Sb", "Sb", "Sb", "Sb", "Sb", "Sb", "Sb", "Sb", "Sb", "Sb", "Sb", "Sb", "Sb", "Sb", "Sb", "Sb", "Sb", "Sb", "Sb", "Sb", "Sb", "Sb", "Sb", "Sb", "Sb", "Sb", "Sb"], "positions_angstrom": [[-6.842, 3.951, 5.5], [-1.129, 3.951, 5.5], [-12.555, 3.951, 5.5], [-6.843, 0.073, 5.5], [-1.13, 0.073, 5.5], [-12.556, 0.073, 5.5], [-8.841, 6.045, 6.09], [-3.128, 6.045, 6.09], [-14.554, 6.045, 6.09], [-11.399, 2.012, 6.402], [-5.686, 2.012, 6.402], [-17.112, 2.012, 6.402], [-8.445, 8.012, 6.592], [-2.732, 8.012, 6.592], [-14.158, 8.012, 6.592], [-8.444, 4.078, 6.592], [-2.731, 4.078, 6.592], [-14.158, 4.078, 6.592], [-5.724, 6.045, 6.175], [-0.01, 6.045, 6.175], [-11.437, 6.045, 6.175], [-8.826, 2.013, 6.692], [-3.112, 2.013, 6.692], [-14.539, 2.013, 6.692], [-10.228, 4.247, 7.628], [-4.515, 4.247, 7.628], [-15.942, 4.247, 7.628], [-10.229, 7.845, 7.628], [-4.516, 7.845, 7.628], [-15.942, 7.845, 7.628], [-7.436, 4.28, 8.316], [-1.723, 4.28, 8.316], [-13.149, 4.28, 8.316], [-7.436, 7.815, 8.317], [-1.723, 7.815, 8.317], [-13.15, 7.815, 8.317], [-5.821, 2.014, 8.949], [-0.108, 2.014, 8.949], [-11.534, 2.014, 8.949], [-8.746, 6.046, 9.419], [-3.033, 6.046, 9.419], [-14.46, 6.046, 9.419], [-11.408, 0.004, 9.339], [-5.695, 0.004, 9.339], [-17.121, 0.004, 9.339], [-11.408, 4.025, 9.338], [-5.695, 4.025, 9.338], [-17.121, 4.025, 9.338], [-8.438, 2.015, 9.396], [-2.725, 2.015, 9.396], [-14.151, 2.015, 9.396], [-11.299, 6.048, 9.71], [-5.586, 6.048, 9.71], [-17.012, 6.048, 9.71], [-9.81, 3.747, 10.606], [-4.097, 3.747, 10.606], [-15.523, 3.747, 10.606], [-9.81, 0.286, 10.606], [-4.097, 0.286, 10.606], [-15.523, 0.286, 10.606], [-6.906, 3.784, 11.054], [-1.193, 3.759, 11.068], [-12.614, 3.769, 11.068], [-6.899, 0.257, 11.067], [-1.186, 0.264, 11.064], [-12.619, 0.259, 11.063], [-8.456, 6.054, 11.95], [-2.698, 6.05, 11.975], [-14.161, 6.039, 11.964], [-11.296, 2.019, 12.232], [-5.587, 2.042, 12.197], [-16.985, 2.001, 12.217], [-8.566, 0.016, 12.231], [-2.826, 0.017, 12.231], [-14.277, 0.011, 12.237], [-8.568, 4.02, 12.226], [-2.851, 4.012, 12.236], [-14.25, 4.012, 12.252], [-5.865, 6.024, 12.164], [-0.106, 6.034, 12.162], [-11.559, 6.069, 12.187], [-8.698, 2.018, 12.623], [-3.033, 2.008, 12.638], [-14.423, 2.017, 12.649], [-10.242, 4.323, 13.388], [-4.509, 4.342, 13.458], [-15.89, 4.34, 13.492], [-10.191, 7.779, 13.5], [-4.455, 7.714, 13.453], [-15.979, 7.791, 13.383], [-7.341, 4.192, 13.935], [-1.683, 4.132, 13.965], [-13.071, 4.15, 14.022], [-7.388, 7.9, 13.951], [-1.668, 7.974, 14.024], [-13.078, 7.911, 13.943], [-5.863, 1.981, 14.906], [-0.091, 2.053, 14.957], [-11.546, 1.993, 14.92], [-8.648, 6.003, 15.07], [-2.92, 6.035, 15.031], [-14.304, 6.07, 15.099], [-11.383, 8.035, 15.12], [-5.665, 8.022, 14.998], [-17.038, 8.015, 15.111], [-11.301, 4.052, 15.103], [-5.66, 4.076, 15.126], [-17.099, 4.08, 15.067], [-8.49, 2.045, 15.081], [-2.769, 1.998, 15.093], [-14.23, 1.984, 15.122], [-11.627, 6.061, 15.515], [-5.98, 6.106, 15.548], [-0.327, 6.011, 15.477], [-9.574, 3.93, 16.119], [-3.96, 3.926, 16.214], [-15.449, 4.022, 16.342], [-9.626, 0.09, 16.295], [-4.075, 0.111, 16.308], [-15.345, 0.007, 16.144], [-13.287, 8.122, 18.115], [-11.359, 12.035, 18.176], [-17.684, 8.119, 18.187], [-15.57, 12.109, 18.386], [-21.809, 8.019, 18.282], [-19.78, 12.084, 18.035], [-26.373, 8.046, 18.301], [-24.058, 12.137, 18.07], [-13.345, 13.573, 19.638], [-11.312, 9.496, 19.717], [-17.748, 13.633, 19.667], [-15.492, 9.319, 19.63], [-21.89, 13.266, 19.63], [-19.748, 9.513, 19.675], [-26.288, 13.288, 19.575], [-24.089, 9.615, 19.493], [-13.367, 10.988, 21.841], [-11.224, 6.955, 21.841], [-17.652, 10.988, 21.841], [-15.509, 6.955, 21.841], [-21.936, 10.988, 21.841], [-19.794, 6.955, 21.841], [-26.221, 10.988, 21.841], [-24.079, 6.955, 21.841], [-13.367, 8.3, 23.351], [-11.224, 12.333, 23.351], [-17.652, 8.3, 23.351], [-15.509, 12.333, 23.351], [-21.936, 8.3, 23.351], [-19.794, 12.333, 23.351], [-26.221, 8.3, 23.351], [-24.079, 12.333, 23.351], [-13.367, 13.677, 25.622], [-11.224, 9.644, 25.622], [-17.652, 13.677, 25.622], [-15.509, 9.644, 25.622], [-21.937, 13.677, 25.622], [-19.794, 9.644, 25.622], [-26.222, 13.677, 25.622], [-24.079, 9.644, 25.622], [-13.367, 10.988, 27.132], [-11.224, 6.955, 27.132], [-17.652, 10.988, 27.132], [-15.509, 6.955, 27.132], [-21.936, 10.988, 27.132], [-19.794, 6.955, 27.132], [-26.221, 10.988, 27.132], [-24.079, 6.955, 27.132]]}, "structure_relaxed_by_DFT": {"cell_angstrom": [[0.0, 8.066, 0.0], [-17.14, 0.0, 0.0], [0.0, 0.0, 32.632]], "elements": ["O", "O", "O", "O", "O", "O", "O", "O", "O", "Sr", "Sr", "Sr", "Sn", "Sn", "Sn", "Sn", "Sn", "Sn", "Sr", "Sr", "Sr", "O", "O", "O", "O", "O", "O", "O", "O", "O", "O", "O", "O", "O", "O", "O", "O", "O", "O", "Sr", "Sr", "Sr", "Sn", "Sn", "Sn", "Sn", "Sn", "Sn", "Sr", "Sr", "Sr", "O", "O", "O", "O", "O", "O", "O", "O", "O", "O", "O", "O", "O", "O", "O", "O", "O", "O", "Sr", "Sr", "Sr", "Sn", "Sn", "Sn", "Sn", "Sn", "Sn", "Sr", "Sr", "Sr", "O", "O", "O", "O", "O", "O", "O", "O", "O", "O", "O", "O", "O", "O", "O", "O", "O", "O", "Sr", "Sr", "Sr", "Sn", "Sn", "Sn", "Sn", "Sn", "Sn", "Sr", "Sr", "Sr", "O", "O", "O", "O", "O", "O", "O", "O", "O", "Sb", "Sb", "Sb", "Sb", "Sb", "Sb", "Sb", "Sb", "Sb", "Sb", "Sb", "Sb", "Sb", "Sb", "Sb", "Sb", "Sb", "Sb", "Sb", "Sb", "Sb", "Sb", "Sb", "Sb", "Sb", "Sb", "Sb", "Sb", "Sb", "Sb", "Sb", "Sb", "Sb", "Sb", "Sb", "Sb", "Sb", "Sb", "Sb", "Sb", "Sb", "Sb", "Sb", "Sb", "Sb", "Sb", "Sb", "Sb"], "positions_angstrom": [[-6.842, 3.951, 5.5], [-1.129, 3.951, 5.5], [-12.555, 3.951, 5.5], [-6.843, 0.073, 5.5], [-1.13, 0.073, 5.5], [-12.556, 0.073, 5.5], [-8.841, 6.045, 6.09], [-3.128, 6.045, 6.09], [-14.554, 6.045, 6.09], [-11.399, 2.012, 6.402], [-5.686, 2.012, 6.402], [-17.112, 2.012, 6.402], [-8.445, 8.012, 6.592], [-2.732, 8.012, 6.592], [-14.158, 8.012, 6.592], [-8.444, 4.078, 6.592], [-2.731, 4.078, 6.592], [-14.158, 4.078, 6.592], [-5.724, 6.045, 6.175], [-0.01, 6.045, 6.175], [-11.437, 6.045, 6.175], [-8.826, 2.013, 6.692], [-3.112, 2.013, 6.692], [-14.539, 2.013, 6.692], [-10.228, 4.247, 7.628], [-4.515, 4.247, 7.628], [-15.942, 4.247, 7.628], [-10.229, 7.845, 7.628], [-4.516, 7.845, 7.628], [-15.942, 7.845, 7.628], [-7.436, 4.28, 8.316], [-1.723, 4.28, 8.316], [-13.149, 4.28, 8.316], [-7.436, 7.815, 8.317], [-1.723, 7.815, 8.317], [-13.15, 7.815, 8.317], [-5.821, 2.014, 8.949], [-0.108, 2.014, 8.949], [-11.534, 2.014, 8.949], [-8.746, 6.046, 9.419], [-3.033, 6.046, 9.419], [-14.46, 6.046, 9.419], [-11.408, 0.004, 9.339], [-5.695, 0.004, 9.339], [-17.121, 0.004, 9.339], [-11.408, 4.025, 9.338], [-5.695, 4.025, 9.338], [-17.121, 4.025, 9.338], [-8.438, 2.015, 9.396], [-2.725, 2.015, 9.396], [-14.151, 2.015, 9.396], [-11.299, 6.048, 9.71], [-5.586, 6.048, 9.71], [-17.012, 6.048, 9.71], [-9.81, 3.747, 10.606], [-4.097, 3.747, 10.606], [-15.523, 3.747, 10.606], [-9.81, 0.286, 10.606], [-4.097, 0.286, 10.606], [-15.523, 0.286, 10.606], [-6.907, 3.758, 11.018], [-1.198, 3.756, 11.018], [-12.627, 3.752, 11.021], [-6.91, 0.269, 11.024], [-1.199, 0.267, 11.018], [-12.631, 0.27, 11.016], [-8.439, 6.048, 11.906], [-2.72, 6.05, 11.932], [-14.161, 6.036, 11.906], [-11.286, 2.013, 12.227], [-5.583, 2.013, 12.244], [-17.008, 1.996, 12.249], [-8.545, 0.007, 12.237], [-2.825, 0.011, 12.227], [-14.269, 0.005, 12.221], [-8.541, 4.02, 12.221], [-2.838, 4.011, 12.217], [-14.25, 4.013, 12.239], [-5.847, 6.053, 12.244], [-0.116, 6.032, 12.217], [-11.557, 6.066, 12.224], [-8.673, 2.014, 12.592], [-2.974, 2.009, 12.58], [-14.407, 2.013, 12.604], [-10.209, 4.313, 13.361], [-4.465, 4.316, 13.424], [-15.866, 4.325, 13.483], [-10.176, 7.785, 13.454], [-4.453, 7.786, 13.453], [-15.938, 7.783, 13.365], [-7.31, 4.18, 13.889], [-1.607, 4.151, 13.867], [-13.031, 4.178, 13.92], [-7.317, 7.892, 13.898], [-1.581, 7.946, 13.911], [-13.038, 7.882, 13.863], [-5.749, 2.014, 14.849], [-0.016, 2.029, 14.877], [-11.543, 1.999, 14.812], [-8.602, 6.006, 15.078], [-2.885, 6.058, 14.983], [-14.272, 6.055, 15.068], [-11.374, 8.044, 15.093], [-5.616, 8.029, 15.123], [-16.983, 8.018, 15.114], [-11.283, 4.04, 15.065], [-5.596, 4.044, 15.11], [-17.081, 4.063, 15.089], [-8.416, 2.038, 15.063], [-2.709, 1.959, 15.046], [-14.199, 1.998, 15.086], [-11.574, 6.051, 15.409], [-5.854, 6.025, 15.398], [-0.251, 6.025, 15.407], [-9.552, 3.912, 16.095], [-3.839, 3.909, 16.155], [-15.332, 4.018, 16.274], [-9.631, 0.107, 16.199], [-3.77, 0.022, 16.203], [-15.245, 0.007, 16.079], [-13.233, 8.076, 17.955], [-11.304, 11.973, 18.029], [-17.7, 8.273, 18.099], [-15.688, 12.158, 18.284], [-22.047, 8.162, 18.011], [-19.736, 12.174, 17.898], [-26.074, 8.116, 18.134], [-24.06, 12.216, 18.048], [-13.368, 13.458, 19.472], [-11.161, 9.346, 19.525], [-17.82, 13.871, 19.585], [-15.361, 9.374, 19.467], [-21.861, 13.531, 19.402], [-19.899, 9.562, 19.446], [-26.352, 13.405, 19.43], [-24.016, 9.84, 19.645], [-13.358, 11.09, 21.674], [-11.216, 7.057, 21.674], [-17.643, 11.09, 21.674], [-15.501, 7.057, 21.674], [-21.928, 11.09, 21.674], [-19.786, 7.057, 21.674], [-26.213, 11.09, 21.674], [-24.07, 7.057, 21.674], [-13.358, 8.402, 23.184], [-11.216, 12.435, 23.184], [-17.643, 8.402, 23.184], [-15.501, 12.435, 23.184], [-21.928, 8.402, 23.184], [-19.786, 12.435, 23.184], [-26.213, 8.402, 23.184], [-24.07, 12.435, 23.184], [-13.358, 13.779, 25.455], [-11.216, 9.746, 25.455], [-17.643, 13.779, 25.455], [-15.501, 9.746, 25.455], [-21.928, 13.779, 25.455], [-19.786, 9.746, 25.455], [-26.213, 13.779, 25.455], [-24.07, 9.746, 25.455], [-13.358, 11.09, 26.965], [-11.216, 7.057, 26.965], [-17.643, 11.09, 26.965], [-15.501, 7.057, 26.965], [-21.928, 11.09, 26.965], [-19.786, 7.057, 26.965], [-26.213, 11.09, 26.965], [-24.07, 7.057, 26.965]]}, "run_times": ["search of a film's placings with PET-MAD (168 atoms): 117 s on 16 vCPUs (AMD EPYC).", "r²SCAN+rVV10 relaxation of a slab, 5 runs (48 to 168 atoms): 79 to 1,086 s each on 16 vCPUs (AMD EPYC).", "r²SCAN+rVV10 levels of a slab (168 atoms): 214 s on 16 vCPUs (AMD EPYC)."]}